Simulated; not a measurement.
{"formula": "Tl3VS4", "space_group": "I-43m", "property": "relaxed structure and ground state", "method": {"name": "SCAN", "program": "VASP 6.6.1", "in_general": "The crystal is relaxed with density functional theory in VASP, a plane-wave PAW code, using SCAN, a meta-GGA functional, with spin. DFT starts from a learned potential's guess (PET-MAD or PET-OMat) where that lies near the starting structure, and from the starting structure too where the guess goes far. A few collinear magnetic orders are tried wherever a moment survives, and the relaxation keeps the starting symmetry unless such an order lowers it. All this is at 0 K, for perfectly ordered crystals, without zero-point energy, spin–orbit coupling, a Hubbard U or long-range dispersion forces. VASP gives the energies, forces and stresses, and our own optimiser moves the atoms and the cell, with the stress corrected for the finite cutoff.", "caveats": ["Spin–orbit coupling, which is left out, may narrow this gap. In our tests on 202 insulators with thallium, pooled over methods from PBE and r²SCAN to hybrids and G₀W₀, it took 0.15 eV off the gap in the median, and up to 1.0."]}, "values": {"volume_Å3_per_atom": 27.06, "density_g_per_cm3": 6.08, "formation_energy_eV_per_atom": -0.705, "band_gap_eV": 2.21, "least_direct_gap_eV": 2.21, "magnetic_order": "none"}, "structure": {"cell": {"a": 7.565}, "sites": [["Tl", "6b", 0, 0.5, 0.5], ["V", "2a", 0, 0, 0], ["S", "8c", 0.1642, 0.1642, 0.1642]], "relaxed_in": "SCAN", "starting_structure": "a measured one from the Crystallography Open Database", "before_relaxation": {"space_group": "I-43m", "cell": {"a": 7.504}, "sites": [["Tl", "6b", 0, 0.5, 0.5], ["V", "2a", 0, 0, 0], ["S", "8c", 0.167, 0.167, 0.167]]}}, "measured": ["Measured at an unlisted temperature: a = 7.504 Å (Comptes Rendus Hebdomadaires des Seances de l'Academie des Sciences, Serie C, Sciences Chimiques 287, 47, 1978; COD 1530958). The relaxed volume is 2.5% larger. In the measured cell, the relaxed fractional coordinates put every atom within 0.04 Å of its measured place."], "notes_on_the_results": {"notes": ["Relaxed Tl₃VS₄: space group I-43m, 8 atoms in the primitive cell, 27.06 Å³ per atom, 6.08 g/cm³", "Neighbours: Tl has 4 S at 3.09 Å, 4 Tl at 3.78 Å and 2 V at 3.78 Å. V has 4 S at 2.15 Å [VS₄ tetrahedron]. S has 1 V at 2.15 Å and 3 Tl at 3.09 Å.", "Formation energy: −0.705 eV per atom, from hcp Tl (space group P6_3/mmc), bcc V (space group Im-3m, ferromagnetic in SCAN, unlike the real metal) and orthorhombic S₈ (space group Fddd).", "Magnetism: no moments survive from a start with parallel spins.", "Band gap (SCAN): 2.21 eV, direct, at N. Spin–orbit coupling, which is left out, may narrow this gap. In our tests on 202 insulators with thallium, pooled over methods from PBE and r²SCAN to hybrids and G₀W₀, it took 0.15 eV off the gap in the median, and up to 1.0."]}, "run_times": {"this_calculation": ["VASP, SCAN single point (8 atoms, 3×3×3 k-mesh, spin-polarised, light settings): 2.3 min on 4 vCPUs (Intel Xeon).", "The learned potential PET-OMat, finite-difference Hessian to precondition DFT's relaxation, 2 runs (8 atoms): 8 to 13 s each on 4 vCPUs (AMD EPYC).", "VASP, SCAN relaxation, 2 runs (8 atoms, 3 steps): 3.2 min (3×3×3 k-mesh) and 7.4 min (5×5×5 k-mesh) on 16 vCPUs.", "VASP, SCAN single point with band energies (8 atoms, 4×4×4 k-mesh, bands at 68 k-points): 3.9 min on 16 vCPUs (AMD EPYC).", "Together these used 4.0 vCPU-hours."]}}